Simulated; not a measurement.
{"formula": "Rh2GeAs", "space_group": "P2_1/m", "property": "Bader charges", "method": {"name": "r²SCAN, with Bader's analysis of the density", "program": "our DFT code", "known_error": "In our tests on over 100 crystals, our DFT code's and VASP's mean charges of an element differed by 0.01 e in the median, and by about 0.3 e at most, in perchlorates, where our DFT code's match a calculation with all the electrons."}, "notes": ["Sites are numbered by element in the order of the structure's list, and are given only where an element's atoms differ by 0.05 e or more.", "A Bader charge is not an oxidation state: in a salt it's usually smaller, and in an alloy it also counts how the atoms share the space.", "Our own script averages the atoms' charges, and gives any maximum of the density on a bond between two like atoms of a non-metal or metalloid to those atoms.", "Electrons between the atoms, as in an electride, count as an atom's unless the density has a maximum there."], "structure": {"cell": {"a": 5.55, "b": 3.572, "c": 6.191, "beta": 90.26}, "sites": [["Rh", "2e", -0.0016, 0.25, 0.2972], ["Rh", "2e", 0.4997, 0.25, 0.1982], ["Ge", "2e", 0.6884, 0.25, 0.5786], ["As", "2e", 0.1954, 0.25, 0.9155]], "relaxed_in": "r²SCAN", "starting_structure": "a calculated one from the Open Quantum Materials Database"}, "values": {"mean_charges_e": {"Rh": -0.27, "Ge": 0.41, "As": 0.12}, "charges_of_unlike_sites_e": {"Rh1": -0.23, "Rh2": -0.3}, "mean_basin_volumes_Å3": {"Rh": 16.0, "Ge": 14.1, "As": 15.4}}, "ground_state": {"method": "r²SCAN", "program": "our DFT code", "energy_above_hull_meV_per_atom": 9, "magnetic_order": "none"}, "notes_on_the_results": {"notes": ["The remaining notes are on the crystal's structure and ground state.", "The crystal lies 9 meV per atom above another structure of this formula, one from OQMD in space group Pmc2_1."]}, "run_times": {"this_property": ["Our DFT code, r²SCAN single point with Bader charges (8 atoms, 672 k-points): 11 s on 16 vCPUs (AMD EPYC)."]}}